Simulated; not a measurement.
{"material": "amorphous SiO₂/largely crystalline HfO₂ with an oxide layer of 50% Nb and 50% W", "family": "dipole layers between amorphous silica and largely crystalline hafnia", "design": {"dopant": "W", "codopant": "Nb", "share": 50}, "added_cations_1e14_per_cm2": {"Nb": 3.63, "W": 3.63}, "method": "Learned potentials made this structure. NEP89 quenched the two films, and PET-MAD relaxed them, and then, with every mass set to 25 u, melted the middle of the stack at 5000 K, held it at 3200 K for 4.5 ps, cooled it to 1400 K in 9 ps and then to 100 K, and relaxed it. r²SCAN at 500 eV (PAW, Γ point, dipole correction) then relaxed it for up to 12 steps, towards 0.12 eV/Å. Atoms tagged 0 stayed where the potentials put them, and those tagged 2 moved as one body. The undoped stacks' and crystalline oxides' values were calculated beforehand in the DFT code, with the same PAW files. A threshold shift is the vacuum step of a blank, which is the same stack with a layer of HfO₂, less this stack's.", "check_against_measurements": "This method missed its check: for six elements, differences between mean shifts were 0.32 V off, where 0.25 was allowed and predicting no change gives 0.44. That supports a large change's direction, and not its size. The other quantities are unchecked. No measured shift was compared for Nb. No measured shift was compared for W.", "limits": "There is no silicon channel, gate metal or fixed charge, and the layer was put at the interface by hand. The potentials have no explicit long-range electrostatics. PET-MAD's energies favour large dipoles more than r²SCAN's do, so it probably exaggerates differences between layers. The slab's free faces can set its gap. The melt's height is fixed by an assumed volume for each oxide, which the added thickness mostly repeats.", "note": "This is one small glass. Its step scatters from glass to glass by 0.6 to 1.2 V, depending on the layer, so only the mean of many is a prediction. A state's shares are as the DFT code divides it among the atoms, and another division would give other shares.", "zero_of_the_shifts": "The blank only adds HfO₂ to HfO₂, which should shift nothing, yet its vacuum step lies 0.26 ± 0.05 V from that of the stack with no layer, for an unknown cause. So the zero of these shifts is unsure by about that much, and those from the blank were mostly more negative than the measured ones. This layer's mean shift is negative from the blank and positive from the stack with no layer, so the calculation doesn't show which way it moves a threshold.", "threshold_shift_of_all_cells_V": {"mean": -0.251, "standard_error": 0.067, "cells": 125, "mean_from_the_stack_with_no_layer": 0.015}, "r2SCAN": {"vacuum_step_hafnia_less_silica_eV": -0.494, "slab_gap_eV": 2.311, "highest_filled_state_shares": {"Si": 0.0, "O": 0.94, "Hf": 0.05, "Nb": 0.0, "W": 0.0}, "lowest_empty_state_shares": {"Si": 0.01, "O": 0.35, "Hf": 0.03, "Nb": 0.25, "W": 0.37}, "threshold_shift_V": -1.033, "largest_force_left_eV_per_angstrom": 0.922, "dopants": {"Nb": {"effective_coordination_number": 4.94, "oxygen_bond_angstrom": 1.945, "share_of_its_oxygens_on_Si": 0.18, "share_of_its_oxygens_on_Hf": 0.45}, "W": {"effective_coordination_number": 4.51, "oxygen_bond_angstrom": 1.842, "share_of_its_oxygens_on_Si": 0.1, "share_of_its_oxygens_on_Hf": 0.45}}, "Si_O_Si_bridges": 45, "oxygens_on_one_Si": 6, "O_O_bonds": 0}, "structure_from_the_learned_potentials": {"cell_angstrom": [10.5, 10.5, 30.0], "elements": "Si O O O O O O O O O Si O Si O O Si Si Si O O O O Si O O O O O Si O O Si O O O Si Si O O O O O O O O Si O Si O O Si Si Si O Si Si Si Si O O Si O O Si O O O Si O O Si O O O Hf Hf Hf O O Hf Hf O O O O Hf O O O Hf O O Hf O O O Hf O O Hf Hf Hf O Hf O O O O Hf O Hf O O O Hf Hf O O O O Hf O Hf O Hf O O O O Hf O O O O O O O Hf O O O O Hf Hf Nb O O Nb O O O W O Nb O W O O W O O O O W O O O Nb O O O O O O", "tags": "101111111000101100001001001001001111110001001000101111111000110011000111211211111111222211121212121221211221222221112122212122121222112111211222111111111111111111111111111111", "positions_angstrom": [[6.086, 4.45, 11.68], [1.604, 3.578, 8.535], [8.693, 1.611, 9.828], [0.732, 2.58, 10.828], [7.499, 5.198, 11.961], [8.322, 9.793, 9.915], [4.572, 1.323, 12.932], [5.691, 4.745, 10.146], [5.32, 9.205, 10.496], [5.848, 6.997, 8.898], [1.526, 3.075, 7.002], [8.261, 9.441, 5.271], [8.423, 0.522, 11.063], [1.726, 1.472, 6.937], [8.44, 7.612, 12.481], [9.789, 7.403, 13.327], [8.939, 3.014, 5.917], [4.393, 4.19, 6.944], [9.164, 0.213, 7.394], [5.529, 4.785, 5.886], [1.736, 1.074, 12.701], [5.599, 0.946, 6.1], [9.341, 0.075, 5.776], [2.379, 6.048, 12.193], [7.541, 5.536, 7.455], [2.897, 3.779, 6.339], [6.349, 2.898, 11.861], [0.413, 10.182, 5.515], [8.28, 0.438, 8.714], [2.538, 7.624, 15.268], [4.138, 5.215, 8.177], [7.196, 8.347, 5.903], [0.727, 5.286, 10.386], [6.097, 7.23, 11.768], [0.656, 10.461, 10.233], [0.644, 1.078, 11.458], [1.563, 9.358, 9.428], [4.873, 1.21, 10.358], [1.435, 9.415, 7.755], [3.192, 10.084, 5.866], [8.231, 4.339, 5.214], [6.982, 2.166, 16.411], [5.116, 2.912, 7.64], [6.744, 0.899, 8.429], [8.132, 6.8, 9.871], [7.1, 5.345, 5.896], [7.702, 2.66, 6.941], [7.386, 6.855, 8.399], [2.966, 9.875, 10.024], [7.171, 6.848, 5.215], [1.457, 3.834, 10.108], [4.834, 5.892, 9.419], [5.692, 1.445, 11.752], [7.018, 0.51, 11.882], [4.468, 10.294, 9.681], [7.597, 6.743, 11.427], [4.754, 7.945, 11.312], [1.708, 10.411, 6.498], [7.702, 8.119, 7.433], [9.097, 1.572, 5.125], [3.192, 4.656, 12.205], [9.711, 5.917, 14.124], [4.488, 10.1, 8.095], [6.295, 1.896, 7.238], [1.401, 7.807, 9.932], [0.178, 6.417, 17.459], [5.653, 8.899, 5.921], [4.717, 10.113, 6.486], [10.487, 3.394, 6.428], [2.969, 3.99, 10.727], [1.287, 6.652, 11.104], [3.933, 6.852, 10.389], [4.674, 5.895, 24.874], [1.144, 5.778, 20.956], [5.132, 5.751, 19.318], [6.112, 9.398, 23.348], [10.267, 2.259, 19.661], [3.666, 4.059, 19.069], [6.303, 4.04, 19.351], [7.618, 0.773, 20.843], [2.57, 7.43, 20.712], [3.342, 6.687, 18.753], [8.72, 9.547, 18.032], [1.4, 3.14, 18.409], [2.232, 5.897, 24.823], [0.862, 2.397, 23.342], [9.924, 9.396, 24.874], [4.998, 0.648, 23.056], [3.757, 5.749, 21.004], [5.078, 2.43, 19.563], [6.886, 1.297, 18.992], [10.246, 7.647, 23.06], [2.016, 7.213, 17.326], [4.999, 7.646, 23.061], [3.726, 9.07, 20.418], [10.248, 4.148, 23.058], [0.084, 9.517, 19.269], [2.232, 2.397, 24.816], [4.486, 2.609, 17.357], [8.778, 4.145, 24.451], [6.115, 2.396, 23.353], [7.919, 4.42, 20.675], [9.924, 5.896, 24.874], [7.539, 7.527, 20.683], [1.25, 9.38, 21.204], [4.998, 4.145, 23.06], [2.273, 0.644, 22.861], [8.332, 7.183, 16.309], [0.863, 5.897, 23.348], [2.232, 9.4, 24.821], [3.526, 4.144, 24.448], [7.483, 2.399, 24.83], [7.526, 4.142, 22.867], [6.728, 9.439, 21.134], [2.471, 4.106, 20.801], [10.03, 6.225, 19.475], [7.525, 0.652, 22.867], [4.278, 0.568, 19.233], [7.525, 7.646, 22.866], [4.673, 9.396, 24.872], [3.526, 0.645, 24.446], [6.165, 2.21, 21.272], [6.112, 5.895, 23.35], [5.823, 7.721, 19.204], [3.527, 7.645, 24.45], [7.482, 9.4, 24.821], [9.378, 8.139, 20.125], [2.276, 4.148, 22.862], [1.237, 7.79, 19.214], [8.777, 7.646, 24.45], [9.926, 2.395, 24.871], [10.246, 0.646, 23.056], [4.608, 3.211, 14.819], [8.957, 5.972, 21.366], [4.673, 2.394, 24.875], [7.183, 4.777, 15.097], [9.223, 1.589, 17.874], [2.696, 0.39, 20.716], [7.483, 5.898, 24.823], [9.471, 0.374, 20.246], [7.984, 6.146, 19.134], [2.275, 7.646, 22.866], [0.863, 9.397, 23.346], [8.778, 0.646, 24.451], [5.746, 3.69, 16.128], [9.665, 0.72, 12.088], [3.5, 8.904, 17.434], [3.042, 1.872, 13.938], [1.353, 0.654, 19.272], [5.238, 8.475, 15.039], [3.837, 8.397, 12.602], [8.724, 5.517, 15.635], [2.525, 5.071, 16.703], [4.828, 9.296, 18.582], [9.416, 4.252, 16.535], [7.729, 0.76, 17.322], [6.18, 10.03, 17.443], [3.212, 10.462, 14.731], [3.674, 8.742, 14.442], [1.031, 2.596, 21.204], [9.698, 4.21, 19.456], [2.33, 2.396, 15.779], [8.425, 10.41, 15.739], [2.725, 3.424, 17.271], [0.569, 9.088, 17.089], [5.339, 5.165, 17.129], [6.309, 5.897, 21.174], [9.385, 8.863, 16.327], [4.762, 4.881, 12.54], [0.4, 7.432, 12.198], [8.708, 2.554, 20.964], [2.569, 3.569, 13.238], [9.983, 8.475, 14.495], [3.545, 2.325, 20.926]]}, "structure_after_r2SCAN": {"cell_angstrom": [10.5, 10.5, 30.0], "elements": "Si O O O O O O O O O Si O Si O O Si Si Si O O O O Si O O O O O Si O O Si O O O Si Si O O O O O O O O Si O Si O O Si Si Si O Si Si Si Si O O Si O O Si O O O Si O O Si O O O Hf Hf Hf O O Hf Hf O O O O Hf O O O Hf O O Hf O O O Hf O O Hf Hf Hf O Hf O O O O Hf O Hf O O O Hf Hf O O O O Hf O Hf O Hf O O O O Hf O O O O O O O Hf O O O O Hf Hf Nb O O Nb O O O W O Nb O W O O W O O O O W O O O Nb O O O O O O", "tags": "101111111000101100001001001001001111110001001000101111111000110011000111211211111111222211121212121221211221222221112122212122121222112111211222111111111111111111111111111111", "positions_angstrom": [[6.08, 4.381, 11.649], [1.604, 3.578, 8.535], [8.706, 1.582, 9.838], [0.758, 2.478, 10.793], [7.487, 5.128, 11.927], [8.311, 9.762, 9.877], [4.593, 1.114, 12.81], [5.693, 4.712, 10.117], [5.232, 9.168, 10.525], [5.848, 6.997, 8.898], [1.526, 3.075, 7.002], [8.261, 9.441, 5.271], [8.446, 0.46, 11.049], [1.726, 1.472, 6.937], [8.492, 7.481, 12.466], [9.869, 7.173, 13.224], [8.939, 3.014, 5.917], [4.393, 4.19, 6.944], [9.164, 0.213, 7.394], [5.529, 4.785, 5.886], [1.761, 0.877, 12.602], [5.599, 0.946, 6.1], [9.341, 0.075, 5.776], [2.382, 5.912, 12.184], [7.541, 5.536, 7.455], [2.897, 3.779, 6.339], [6.344, 2.829, 11.829], [0.413, 10.182, 5.515], [8.28, 0.438, 8.714], [2.501, 7.136, 14.894], [4.138, 5.215, 8.177], [7.196, 8.347, 5.903], [0.756, 5.213, 10.354], [6.123, 7.216, 11.77], [0.578, 10.342, 10.202], [0.638, 0.973, 11.405], [1.566, 9.308, 9.413], [4.922, 1.192, 10.281], [1.435, 9.415, 7.755], [3.192, 10.084, 5.866], [8.231, 4.339, 5.214], [6.826, 1.536, 16.189], [5.116, 2.912, 7.64], [6.744, 0.899, 8.429], [8.138, 6.757, 9.857], [7.1, 5.345, 5.896], [7.702, 2.66, 6.941], [7.386, 6.855, 8.399], [2.91, 9.967, 9.998], [7.171, 6.848, 5.215], [1.477, 3.758, 10.113], [4.842, 5.882, 9.424], [5.727, 1.366, 11.687], [7.044, 0.442, 11.854], [4.44, 10.274, 9.682], [7.598, 6.678, 11.418], [4.743, 7.903, 11.387], [1.708, 10.411, 6.498], [7.702, 8.119, 7.433], [9.097, 1.572, 5.125], [3.207, 4.524, 12.209], [9.855, 5.609, 13.854], [4.488, 10.1, 8.095], [6.295, 1.896, 7.238], [1.514, 7.736, 9.871], [-0.277, 6.146, 16.755], [5.653, 8.899, 5.921], [4.717, 10.113, 6.486], [10.487, 3.394, 6.428], [2.992, 3.889, 10.711], [1.368, 6.568, 11.047], [3.952, 6.801, 10.437], [4.661, 5.275, 24.546], [1.106, 5.148, 20.728], [5.165, 5.252, 18.976], [6.1, 8.778, 23.019], [10.242, 1.641, 19.308], [3.67, 3.678, 18.798], [6.304, 3.449, 18.898], [7.604, 0.16, 20.523], [2.519, 6.876, 20.389], [3.527, 6.613, 18.382], [8.685, 8.914, 17.808], [1.478, 2.646, 18.292], [2.22, 5.277, 24.495], [0.85, 1.777, 23.014], [9.912, 8.776, 24.546], [4.985, 0.028, 22.728], [3.7, 5.259, 20.623], [5.099, 1.801, 19.182], [6.818, 0.634, 18.714], [10.234, 7.027, 22.731], [2.036, 6.912, 16.936], [4.986, 7.026, 22.733], [3.676, 8.532, 20.13], [10.236, 3.528, 22.73], [0.06, 8.868, 19.023], [2.22, 1.777, 24.487], [4.432, 2.203, 17.111], [8.766, 3.525, 24.123], [6.103, 1.776, 23.024], [7.826, 3.736, 20.345], [9.912, 5.276, 24.546], [7.477, 6.953, 20.389], [1.231, 8.727, 20.838], [4.986, 3.525, 22.732], [2.261, 0.024, 22.532], [8.138, 6.708, 15.842], [0.851, 5.277, 23.02], [2.22, 8.78, 24.493], [3.514, 3.524, 24.12], [7.471, 1.779, 24.502], [7.514, 3.522, 22.539], [6.7, 8.846, 20.86], [2.438, 3.508, 20.484], [9.934, 5.583, 19.326], [7.513, 0.032, 22.539], [4.209, -0.056, 18.858], [7.512, 7.026, 22.538], [4.661, 8.776, 24.543], [3.514, 0.025, 24.118], [6.196, 1.694, 20.924], [6.1, 5.275, 23.022], [5.877, 7.204, 18.97], [3.515, 7.025, 24.121], [7.47, 8.78, 24.493], [9.339, 7.522, 19.93], [2.264, 3.528, 22.534], [1.11, 6.911, 18.858], [8.765, 7.026, 24.122], [9.914, 1.775, 24.543], [10.234, 0.026, 22.728], [4.759, 2.926, 14.664], [8.922, 5.284, 21.047], [4.661, 1.774, 24.546], [7.553, 4.177, 15.307], [9.145, 1.001, 17.535], [2.661, -0.146, 20.367], [7.471, 5.278, 24.495], [9.452, -0.23, 19.916], [7.927, 5.57, 18.826], [2.263, 7.026, 22.537], [0.85, 8.777, 23.018], [8.766, 0.026, 24.122], [5.87, 3.33, 15.988], [9.675, 0.658, 12.081], [3.447, 8.492, 16.77], [3.074, 1.607, 13.81], [1.307, 0.043, 18.941], [5.318, 8.087, 14.914], [3.829, 8.323, 12.674], [9.188, 5.059, 15.499], [2.344, 4.79, 16.643], [4.707, 8.624, 18.232], [10.089, 3.686, 16.001], [7.662, 0.142, 16.972], [6.085, 9.34, 17.233], [3.293, 10.281, 14.678], [3.713, 8.493, 14.564], [1.034, 1.947, 20.869], [9.622, 3.594, 19.071], [2.312, 2.158, 15.598], [8.258, 9.737, 15.52], [2.722, 3.111, 17.099], [0.616, 8.494, 16.98], [5.225, 4.808, 16.877], [6.284, 5.256, 20.846], [9.335, 8.121, 16.189], [4.773, 4.81, 12.525], [0.429, 7.368, 12.062], [8.722, 1.931, 20.636], [2.642, 3.38, 13.205], [10.105, 8.185, 14.424], [3.558, 1.758, 20.531]]}, "run_times": ["melt and quench of 2 cells with the learned potential PET-MAD, 64 runs (174 atoms): 2,181 to 5,642 s each on 4 vCPUs (AMD EPYC, Intel Xeon).", "r²SCAN relaxation, 128 runs (174 atoms): 111 to 949 s each on 16 vCPUs (AMD EPYC, Intel Xeon).", "HSE06 single point, 4 runs (174 atoms): 442 to 530 s each on 16 vCPUs (AMD EPYC)."]}